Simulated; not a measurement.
{"formula": "Mg2(PO4)(OH)", "space_group": "Pnma", "property": "effective masses", "method": {"name": "r²SCAN without spin–orbit coupling or phonons, as the bare bands' conductivity masses, averaged over each edge's carriers at 300 K", "program": "The DFT code and BoltzTraP2 26.3.1", "known_error": "We have no test on bands as narrow as its holes', whose masses depend strongly on the functional, and whose real carriers often hop as small polarons, while in our tests the electrons' masses of 12 semiconductors were 8% off HSE06's."}, "notes": ["A carrier's mass is the harmonic mean over directions.", "The distance to the next band is the least at one k-point, among the states within 0.1 eV of the edge.", "The remaining notes are on the crystal's structure and ground state.", "A real form can lie above another if it is made at high pressure or temperature. DFT can also misrank two forms, as r²SCAN puts rutile above anatase, and hcp Co above bcc.", "The gap in r²SCAN is typically 20 to 30% too narrow, by our tests."], "caution": "The crystal's structure or ground state is in some doubt; see the notes after the results.", "structure": {"cell": {"a": 8.24, "b": 6.137, "c": 7.391}, "sites": [["Mg", "4a", 0, 0, 0], ["Mg", "4c", 0.177, 0.25, 0.4226], ["H", "4c", 0.4479, 0.25, 0.2348], ["P", "4c", 0.3237, 0.25, 0.8331], ["O", "4c", 0.0413, 0.25, 0.186], ["O", "4c", 0.3651, 0.25, 0.6268], ["O", "4c", 0.4803, 0.25, 0.9387], ["O", "8d", 0.2218, 0.0456, 0.8754]], "relaxed_in": "r²SCAN", "starting_structure": "a calculated one from the Materials Project"}, "values": {"electron_mass_mₑ": 0.49, "electron_masses_by_direction_mₑ": {"along a": 0.47, "along b": 0.49, "along c": 0.51}, "electron_density_of_states_mass_mₑ": 0.48, "effective_density_of_conduction_states_at_300_K_per_cm3": 8.4e+18, "conduction_bottom_at": "Γ", "distance_to_the_next_conduction_band_eV": 2.0, "hole_mass_mₑ": 11, "hole_masses_by_direction_mₑ": {"along b": 7.3, "along a": 9.8, "along c": 45}, "hole_density_of_states_mass_mₑ": 15, "effective_density_of_valence_states_at_300_K_per_cm3": 1.4e+21, "valence_top_at": "Γ", "distance_to_the_next_valence_band_eV": 0.0}, "ground_state": {"method": "r²SCAN", "program": "dft", "energy_above_hull_meV_per_atom": 6, "magnetic_order": "none"}, "notes_on_the_results": {"notes": ["The remaining notes are on the crystal's structure and ground state.", "The crystal lies 6 meV per atom above another structure of this formula, one built by analogy with a form of Zn₂HPO₅, in space group Pnnm."]}, "run_times": {"this_property": ["r²SCAN single point with band energies, 5 runs (36 atoms, 24 k-points): from 10 s (bands at 39 k-points) to 31 s (bands at 136 k-points) on 16 vCPUs (AMD EPYC), summing to 1.9 min.", "r²SCAN single point with band energies (36 atoms, 24 k-points, bands at 1 k-point): 9 s on 4 vCPUs (AMD EPYC).", "BoltzTraP2, band interpolation and Boltzmann transport (36 atoms, 9 bands, 336 irreducible k-points): 4 s on 4 vCPUs (AMD EPYC).", "Together these used 32 vCPU-minutes."]}}